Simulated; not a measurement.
{"formula": "Zr5Al3C", "space_group": "P6_3/mcm", "property": "optical response and colour of a metal", "method": {"name": "r²SCAN", "program": "dft", "known_error": "In our tests on 21 metals, its reflectance near 633 nm missed the measured one by 4 percentage points in the median, but by 19 to 28 in copper, TiN and AuAl₂, and in an earlier test by 38 in VN."}, "notes": ["The spectrum is that of independent particles, without local fields or spin–orbit coupling. The free electrons' damping isn't calculated, but taken as 0.1 eV. The transitions between bands are smeared by 0.1 eV, and their lifetimes, which would smooth peaks and dips, are left out.", "A reflectance is a flat surface's at normal incidence, and the colour is that of its mirror reflection in daylight. They and ε are means over polarisations. The film is free-standing and has that mean ε, and the sunlight is AM1.5G. The sphere is far smaller than the wavelength, and a value for a range is a mean over photon energy. The dip is the lowest clear local minimum from 390 to 750 nm, and its place is only rough.", "The lowest plasmon is taken as the first energy at which ε₁ rises through zero with an ε₂ under 2, or under 5 if that zero is sharp. The strongest peak of energy loss can lie far higher. Over 8 eV ε₁ often grazes zero, so the plasmon can be many eV wide, and another zero could have counted. Its energy hasn't been tested against measurement."], "values": {"unscreened_plasma_energy_of_free_electrons_eV": 3.41, "least_unscreened_plasma_energy_over_polarisations_eV": 2.02, "polarisation_of_plasmon_and_onset": "along c", "lowest_plasmon_eV": 16.34, "interband_onset_eV": null, "reflectance_percent": {"450 nm": 51, "550 nm": 50, "633 nm": 53, "650 nm": 55}, "permittivity_at_633_nm": {"ε1": -0.58, "ε2": 19}, "dip_in_reflectance": {"wavelength_nm": 550, "reflectance_percent": 50}, "interband_ε2": {"0.5 eV": 43, "0.75 eV": 38, "1 eV": 24, "1.25 eV": 28, "1.5 eV": 28, "2 eV": 19, "3 eV": 11, "5 eV": 7.6}, "plasmonic_quality_−ε1/ε2_at_633_nm": 0.03, "colour_CIELAB": {"L*": 77, "a*": 0, "b*": 0, "C*": 0}, "sunlight_absorbed_by_an_opaque_piece_percent": 44, "daylight_through_a_10_nm_film_percent": 24, "width_of_hyperbolic_range_eV": 0.0, "absorption_of_a_small_sphere_in_water_um2_per_um3": {"400 to 700 nm": 17, "700 to 1350 nm": 5.0}, "mean_interband_ε2_from_800_to_2500_nm": 31}, "structure": {"cell": {"a": 8.306, "c": 5.646}, "sites": [["Zr", "4d", "1/3", "2/3", 0], ["Zr", "6g", 0.2232, 0, 0.25], ["Al", "6g", 0.5989, 0, 0.25], ["C", "2b", 0, 0, 0]], "relaxed_in": "r²SCAN", "starting_structure": "a calculated one from the Materials Project"}, "ground_state": {"method": "r²SCAN", "program": "dft", "energy_above_hull_meV_per_atom": 61, "magnetic_order": "none"}, "notes_on_the_results": {"notes": ["The free electrons' plasma energy is 3.41 eV (2.0 across c and 5.2 along c). The plasmon is given for light polarised along c, where the crystal conducts best. That polarisation's ε₁ first rises through zero at 1.15 eV, but with an ε₂ of 23 that is too damped to count as a plasmon. The lowest zero that is sharp, or has little loss, is the plasmon at 16.34 eV.", "Up to 8 eV, the mean ε₂ of the transitions between bands has a local peak of 9.6 at 6.3 eV. For light polarised along c, the ε₂ of the transitions between bands is already over 1 at 0.3 eV, the lowest energy that is looked at, so no onset is given. A clear window, in which it stays under 1 just above the plasmon, is looked for only where the plasmon lies under 5 eV.", "At 633 nm, by axis, ε is −0.98 + 16i across c and 0.24 + 26i along c. Depending on the polarisation, it reflects 51% across c and 58% along c, a contrast of 7 points.", "The absorption of a small sphere of it in water has no strong, clear peak between 0.5 and 5 eV, but rises to 51 μm² per μm³ by 5 eV. The sphere's plasmon needs ε₁ near −3.5 and a small ε₂.", "From 3.52 eV to 4.58 eV, ε₁ is negative for one polarisation and positive for another, and that is the widest of several such stretches. But to count as hyperbolic it has to be larger in size than ε₂ in both, and no such range is 0.05 eV wide. Within that stretch it comes nearest at 3.91 eV, where ε is 2.4 + 8.7i across c and −2.4 + 8.1i along c."]}, "run_times": {"this_property": ["r²SCAN single point with independent-particle optics (18 atoms, 216 k-points, 148 empty bands): 24 min on 4 vCPUs (AMD EPYC)."]}}